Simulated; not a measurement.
{"formula": "ZrGeSe3S", "space_group": "Cmc2_1", "property": "one free layer's structure and bands, and the energy to peel it off the crystal", "method": {"name": "r²SCAN+rVV10, with HSE06 for the gap that is marked so", "program": "dft", "known_error": "In our tests its exfoliation energies lay within the wide scatter of measurements for three crystals and 35% under the one measurement for a fourth, the gaps of 11 monolayers were on average a fifth narrower than tunnelling spectra give on a substrate (which itself narrows them), and the ionisation energies of three dichalcogenides were within 0.15 eV of the usual values on a substrate, so that with the narrow gaps their affinities came out 0.4 to 0.6 eV too large, while wide-gap BN's ionisation energy was 1.5 eV too small. Those tests were all without HSE06."}, "notes": ["X lies along the layer's a, and Y along its b.", "The layer's values leave out spin–orbit coupling.", "The shortest contact between the crystal's layers is Se–S.", "The layer was relaxed with about 14 Å of vacuum between its images, keeping its symmetry, and wasn't tested for distortions or unstable vibrations. Its cell is converged to about 0.3% by its stress, with any steps made between relaxations in fixed cells.", "The space group and the ground state are the bulk crystal's, as are the sizes of the errors in the later notes, though their warnings about the method hold for the layer too."], "caution": "Some of these results are doubtful; see the notes after them.", "values": {"exfoliation_energy_meV_per_Å2": 21.4, "exfoliation_energy_meV_per_atom": 69, "layer_band_gap_eV": 1.33, "layer_gap_is_direct": null, "layer_least_direct_gap_eV": 1.37, "layer_least_direct_gap_at": "Γ", "layer_band_gap_hse06_eV": 1.72, "layer_ionisation_energy_eV": 5.4, "layer_electron_affinity_eV": 4.07, "layer_magnetic_order": "none", "layer_thickness_between_outermost_nuclei_Å": 6.98, "layer_strain_when_freed_percent": {"least": -0.4, "greatest": -0.2}, "layer_spacing_in_the_crystal_Å": 7.45, "shortest_contact_between_layers_Å": 3.73}, "structure": {"free_layer": {"layer_group_in_its_standard_setting": "pm2_1n", "cell": {"a": 3.692, "b": 10.417, "gamma": 90.0}, "columns": ["element", "x", "y", "height_Å"], "atoms": [["Zr", 0.5, 0.51, -1.479], ["Zr", 0.0, 0.01, 1.479], ["Ge", 0.0, 0.2109, -0.461], ["Ge", 0.5, 0.7109, 0.461], ["Se", 0.0, 0.496, -3.492], ["Se", 0.5, 0.2396, -2.065], ["Se", 0.5, 0.9319, -0.376], ["Se", 0.0, 0.4319, 0.376], ["Se", 0.0, 0.7396, 2.065], ["Se", 0.5, 0.996, 3.492], ["S", 0.0, 0.6733, -2.256], ["S", 0.5, 0.1733, 2.256]], "relaxed_in": "r²SCAN+rVV10"}, "bulk_crystal": {"cell": {"a": 3.7, "b": 14.891, "c": 10.46}, "sites": [["Zr", "4a", 0, 0.1506, 0], ["Ge", "4a", 0, 0.2769, 0.2042], ["Se", "4a", 0, 0.1158, 0.7324], ["Se", "4a", 0, 0.2228, 0.4255], ["Se", "4a", 0, 0.4842, 0.4804], ["S", "4a", 0, 0.4042, 0.6603]], "relaxed_in": "r²SCAN+rVV10", "starting_structure": "a calculated one from the Open Quantum Materials Database"}}, "ground_state": {"method": "r²SCAN+rVV10", "program": "dft", "energy_above_hull_meV_per_atom": 52, "magnetic_order": "none"}, "notes_on_the_results": {"notes": ["The layer's gap comes out indirect, with its valence top at a point 0.1 of the way from Γ to X and its conduction bottom at Y, but by under 0.1 eV, too little for the method to settle.", "In HSE06, by the DFT code, at the same positions and without spin–orbit coupling, the layer's gap is 1.72 eV, direct or nearly so. The crystal's gap in HSE06 is 1.27 eV.", "The remaining notes are on the crystal's structure and ground state.", "At its size, the gap in r²SCAN+rVV10 is typically 20 to 40% too narrow, by our tests, and can be under half the real one."]}, "run_times": {"this_property": ["r²SCAN+rVV10 single point, 7 runs (12 atoms): from 36 s (27 k-points, cell with vacuum) to 82 s (135 k-points) on 4 vCPUs (AMD EPYC), summing to 7.4 min.", "r²SCAN+rVV10 single point, 2 runs (12 atoms, 135 k-points): 41 to 45 s each on 16 vCPUs.", "r²SCAN+rVV10 relaxation in a fixed cell, 4 runs (12 atoms, 27 k-points, cell with vacuum): from 51 s to 2.0 min (both of those: 5 steps) on 16 vCPUs, summing to 5.8 min.", "r²SCAN+rVV10 single point with band energies, 2 runs (12 atoms, 18 k-points, cell with vacuum): 50 s (bands at 32 k-points) and 68 s (bands at 46 k-points) on 16 vCPUs (AMD EPYC).", "HSE06 single point with band energies (12 atoms, 10 k-points, bands at 2 k-points, cell with vacuum): 3.5 min on 32 vCPUs (AMD EPYC).", "HSE06 single point with band energies (12 atoms, 81 k-points, bands at 2 k-points): 1.7 min on 16 vCPUs (AMD EPYC).", "Together these used 5.3 vCPU-hours."]}}